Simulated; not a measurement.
{"formula": "K2PbCdF6", "space_group": "P2_1/c", "property": "relaxed structure and formation energy", "method": {"name": "r²SCAN", "program": "dft", "known_error": "On oxides and halides in our tests, it missed measured formation enthalpies by 0.07 eV per atom and volumes by 1% on average. Its competing phases and elements may have used any of our builds. Put on one zero, their energies agreed within 0.13 meV per atom in nine of ten, but about one magnetic run in fifty ended in another state."}, "notes": ["A learned potential took the relaxation's first steps, and DFT finished it. No distortion of lower symmetry was looked for, except any that an order of spins or orbitals brings, so the crystal may be unstable against one.", "The values with spin–orbit coupling rest on a further run, with no atom moved. All the others leave it out. In our tests on four compounds of Pb, formation energies lay 0.12 eV per atom below measured enthalpies on average without the coupling, and 0.03 below with it.", "The hull is built from a list of measured and predicted phases of these elements, in the same method. Most of those were relaxed by a learned potential and then loosely by DFT, which in a few left the potential's cell as it was.", "Without spin–orbit coupling, which lowers free atoms of Tl, Pb, Bi and Po, the cohesive energy is too high.", "A label such as F1 counts that element's sites, in the structure's order.", "The formation energy is relative to bcc K, fcc Pb, hcp Cd and F₂ molecules.", "Our list of phases has no other structure of this formula, so none was compared.", "Without spin–orbit coupling, the gap in r²SCAN of a halide of Tl or Pb is typically about 10% too narrow.", "With spin–orbit coupling a gap in r²SCAN is usually too narrow, so it needn't be nearer the real one than the gap without."], "values": {"formation_energy_eV_per_atom": -2.693, "energy_above_hull_meV_per_atom": 17, "cohesive_energy_eV_per_atom": 3.78, "band_gap_eV": 4.41, "gap_is_direct": false, "least_direct_gap_eV": 4.92, "density_g_per_cm3": 4.78, "volume_Å3_per_atom": 17.77, "magnetic_order": "none", "formation_energy_with_spin_orbit_eV_per_atom": -2.656, "band_gap_with_spin_orbit_eV": 4.1, "least_direct_gap_with_spin_orbit_eV": 4.61, "dimensions_of_bonding": 3, "is_polar": false, "nearest_neighbours_Å": {"Cd–F": 2.23, "Pb–F": 2.43, "K–F": 2.63}, "neighbours": {"K": "8 F at 2.63 to 3.23 Å [1 more F at 3.73 Å]", "Pb": "6 F (4 at 2.43 and 2 at 2.44 Å) [PbF₆ octahedron, angles 86 to 94°]", "Cd": "6 F (4 at 2.23 and 2 at 2.24 Å) [CdF₆ octahedron]", "F1": "1 Cd at 2.23 Å, 1 Pb at 2.43 Å and 2 K at 2.63 and 2.70 Å", "F2": "1 Cd at 2.23 Å, 1 Pb at 2.43 Å and 3 K (1 at 2.65, 1 at 2.89 and 1 at 3.23 Å)", "F3": "1 Cd at 2.24 Å, 1 Pb at 2.44 Å and 3 K (1 at 2.65, 1 at 2.88 and 1 at 3.20 Å)"}, "shortest_distances_of_other_pairs_Å": {"K–Cd": 3.62, "K–Pb": 3.63}, "lowest_mixture_of_other_formulas": [{"formula": "KCdF3", "space_group": "Pnma", "share_of_atoms": 0.5, "formation_energy_eV_per_atom": -2.707, "structure_is_from": "the Materials Project"}, {"formula": "KPbF3", "space_group": "R-3", "share_of_atoms": 0.5, "formation_energy_eV_per_atom": -2.714, "structure_is_from": "our own calculations"}], "energy_above_that_mixture_meV_per_atom": 17}, "structure": {"cell": {"a": 6.228, "b": 6.441, "c": 10.786, "beta": 124.75}, "sites": [["K", "4e", 0.2685, 0.0541, 0.7509], ["Pb", "2a", 0, 0, 0], ["Cd", "2d", 0.5, 0, 0.5], ["F", "4e", 0.1546, 0.0453, 0.2625], ["F", "4e", 0.271, 0.6957, 0.0562], ["F", "4e", 0.3691, 0.2163, 0.0598]], "relaxed_in": "r²SCAN", "before_relaxation": {"source": "a calculated one from the Alexandria database", "space_group": "P2_1/c", "cell": {"a": 6.329, "b": 6.533, "c": 10.993, "beta": 124.8}, "sites": [["K", "4e", 0.2654, 0.0506, 0.7502], ["Pb", "2a", 0, 0, 0], ["Cd", "2d", 0.5, 0, 0.5], ["F", "4e", 0.1563, 0.0448, 0.2611], ["F", "4e", 0.2669, 0.6953, 0.0543], ["F", "4e", 0.3667, 0.2145, 0.0578]]}}, "notes_on_the_results": {"notes": ["Through its 6 F, Pb shares corners with 6 Cd. Through its 6 F, Cd shares corners with 6 Pb. That count leaves out K.", "No moments survive from a start with parallel spins.", "The band gap is indirect, from the zone-boundary point k = (0.5, 0.5, −0.5) to the zone-boundary point k = (0, 0.5, 0.5). The least direct gap lies at a point near k = (0.11, 0.37, −0.37). Here k is in the reciprocal axes of the conventional cell."]}, "run_times": {"relaxation_and_ground_state": ["The learned potential PET-MAD, first guess at the structure, which DFT may not use (20 atoms): 16 s on 4 vCPUs (Intel Xeon).", "r²SCAN single point, 2 runs (20 atoms): 17 s (24 k-points) and 19 s (36 k-points, spin-polarised) on 4 vCPUs.", "r²SCAN single point (20 atoms, 120 k-points): 6 s on 16 vCPUs (AMD EPYC).", "r²SCAN relaxation (20 atoms, 36 k-points, 4 steps): 5 s on 16 vCPUs (AMD EPYC).", "r²SCAN single point with band energies, 3 runs (20 atoms, 36 k-points): from 8 s (bands at 86 k-points) to 13 s (bands at 25 k-points) on 16 vCPUs, summing to 29 s.", "r²SCAN+SOC single point with band energies, 2 runs (20 atoms, 24 k-points): 10 s (bands at 13 k-points) and 10 s (with a search for the band edges over many further k-points) on 16 vCPUs (AMD EPYC).", "Together these used 19 vCPU-minutes."]}}